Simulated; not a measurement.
{"formula": "MnZn4", "space_group": "C2/m", "property": "plasma frequency and Fermi velocity", "method": {"name": "r²SCAN", "program": "The DFT code and BoltzTraP2 26.3.1", "known_error": "In our tests on 28 metals, its plasma frequencies missed the measured ones by 13% in the median and were mostly too high, most of all in the magnets Fe and FeSn, at 1.7 and 2.6 times the measured."}, "notes": ["BoltzTraP2 interpolated the bands from 1132 irreducible k-points. The sums over the Fermi surface are at 300 K, without spin–orbit coupling. The plasma frequency is Drude's, unscreened. All electrons are taken to have one mean free path λ, which isn't calculated. Correlations that make electrons heavier are left out.", "These are the figures of the magnetic order that is given, and can change much with that order.", "The remaining notes are on the crystal's structure and ground state.", "r²SCAN can give a metal moments that are too large, or that the real one lacks, and can choose the wrong order."], "caution": "The crystal's structure or ground state is in some doubt; see the notes after the results.", "values": {"plasma_frequency_eV": 5.02, "rms_fermi_velocity_1e5_m_per_s": 6.56, "resistivity_times_mean_free_path_1e-16_ohm_m2": 13.6, "lowest_plasma_frequency_eV": 4.19, "highest_plasma_frequency_eV": 5.43, "resistivity_times_mean_free_path_along_best_axis_1e-16_ohm_m2": 12.0, "resistivity_times_mean_free_path_along_worst_axis_1e-16_ohm_m2": 18.6}, "structure": {"cell": {"a": 8.1, "b": 3.941, "c": 5.862, "beta": 131.09}, "sites": [["Mn", "2a", 0, 0, 0], ["Zn", "4i", 0.2017, 0, 0.6094], ["Zn", "4i", 0.4088, 0, 0.2068]], "relaxed_in": "r²SCAN", "starting_structure": "a calculated one from the Alexandria database"}, "ground_state": {"method": "r²SCAN", "program": "dft", "energy_above_hull_meV_per_atom": 42, "magnetic_order": "antiferromagnetic"}, "notes_on_the_results": {"notes": ["The plasma frequency is 5.43 eV at 9° from c, 5.33 along b and 4.19 at 9° from the normal to the bc plane, with a root mean square of 5.02. On their own k-mesh, these sums have 0.32 states per eV and atom at the Fermi level.", "The resistivity times λ is 18.6 × 10⁻¹⁶ Ω m² at 10° from the normal to the bc plane and 12.0 across that direction, with a harmonic mean of 13.6.", "The remaining notes are on the crystal's structure and ground state.", "The crystal's relaxation began in space group I4/m with 5 atoms in the primitive cell, and didn't keep that symmetry."]}, "run_times": {"this_property": ["r²SCAN single point with band energies, 5 runs (10 atoms, 648 k-points, spin-polarised): from 23 s (bands at 163 k-points) to 59 s (bands at 1,132 k-points) on 16 vCPUs (AMD EPYC), summing to 3.1 min.", "BoltzTraP2, band interpolation and Boltzmann transport, 3 runs (10 atoms, 14 bands): from 15 s (163 irreducible k-points) to 19 s (1,132 irreducible k-points) on 4 vCPUs (AMD EPYC), summing to 51 s.", "Together these used 53 vCPU-minutes."]}}